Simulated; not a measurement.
{"material": "LaInO₃/SrZrO₃ on PrScO₃(001)", "family": "junctions of perovskite oxides", "design": {"substrate": "PrScO3", "face": "001", "first": "LaInO3", "second": "SrZrO3"}, "junction": "LaInO₃/SrZrO₃ on PrScO₃(001)", "structure": "perovskite", "substrate": "PrScO₃", "face": "(001)", "method": {"program": "dft", "version": "0.2.0 for most permittivities and relaxations of superlattices", "settings": "PAW at 520 eV. Each layer is relaxed in r²SCAN as a strained bulk crystal. Its band edges are those of a dielectric-dependent hybrid, which is PBE0 with its share of exact exchange set once to the inverse of the layer's electronic permittivity in r²SCAN. r²SCAN adds the shifts from a finer k-mesh and from spin–orbit coupling. The potentials at the atoms of an r²SCAN superlattice line up the two layers, whose middles are held while the interfaces relax, and the barriers are the mean of its two interfaces'."}, "check_against_measurements": {"summary": "The barrier for holes was compared with five measured junctions (Schafranek et al., 2011; Treske et al., 2015; Baniecki et al., 2017; Kim et al., 2019; Hoffmann et al., 2026), which are too few for a verdict. Two of the five are photoemission values that their authors think 0.3 and 0.4 eV too small, and two more junctions were left out since laboratories disagree. Its mean error was 0.58 eV in a value, more than the measured values' mean size of 0.34 eV, and 0.43 eV in a change between two junctions, which beats predicting no change (0.73 eV) only through one of the five. Two barriers calculated as 1.1 eV were measured as 0.16 and 0.30 eV, and one calculated as −0.54 eV as 0.15 eV. HSE06, which hadn't been chosen beforehand, did better on the same five, with 0.37 eV in a value and 0.16 eV in a change. The barrier for electrons did worse than predicting no change, with a mean error of 1.2 eV on six junctions, whose values were derived from valence offsets and gaps, or from tunnelling fits that their authors call underestimates (Kim et al., 2017 and 2019; Cho et al., 2021). Alloys and the gaps are unchecked.", "properties": {"barrier for holes": {"bar": "missed, with too few cases, an error in a change of 0.43 eV, against a bar of 0.35 and 0.73 for predicting no change, and an error in a value of 0.58 eV, against a bar of 0.17", "least_change_taken_as_resolved": "0.75 eV"}}, "failed": {"barrier for electrons": "an error in a change of 0.83 eV, against a bar of 0.13 and 0.27 for predicting no change"}}, "warnings": "An alloy is one small ordered cell, the interfaces are undoped, and the atoms don't vibrate. Whether a layer could be grown, or would relax its strain, separate or take another structure, is untested. Each bulk layer keeps a centre of inversion, so a ferroelectric is calculated unpolarised. The superlattice's free planes can polarise. In five junctions with a titanate, barring their moves in the plane changed the r²SCAN line-up by up to 0.05 eV. Relaxed in the DFT code's r²SCAN, eleven alloys' lattice constants lay from 0.1% below to 0.8% above the interpolated ones, so an alloy's strains can be out by that much. Two B cations in equal amounts are in rock-salt order, whose gap may be far from a random alloy's. The layers share an AO plane at one interface and a BO₂ plane at the other, and the barriers are the mean of the two. Those planes leave no charge even where the cations' valences differ, so any electron gas is left out.", "definitions": "The barrier for electrons is the second layer's conduction edge less the first's, and that for holes is the first's valence edge less the second's. Of the four methods, the last is the result, and the only one that the check against measurements speaks of. The substrate only sets the lattice in the plane. Strain is positive under tension, against a lattice that in an alloy is interpolated linearly between calculated ones.", "barriers_from_the_first_layer_into_the_second_eV": {"r²SCAN": {"electrons": 0.105, "holes": 0.579}, "HSE06": {"electrons": 0.217, "holes": 0.649}, "dielectric-dependent hybrid": {"electrons": 0.278, "holes": 0.718}, "that hybrid with spin–orbit coupling": {"electrons": 0.267, "holes": 0.709}}, "calculated_alignment": "straddling (type I)", "layers": [{"material": "LaInO₃", "is_an_ordered_model_of_an_alloy": false, "strains_along_the_cell_vectors_in_the_plane_percent": [-2.24, -2.24], "principal_strains_in_the_plane_percent": [-2.24, -2.24], "strain_along_the_growth_percent": 2.57, "mean_bonds_A": {"In–O": 2.154}, "mean_B_O_B_angles_degrees": {"in the plane": 143.8, "across the plane": 145.7}, "electronic_permittivity_r2scan": 4.46, "share_of_exact_exchange": 0.224, "orbitals_of_the_edges_r2scan": {"valence": {"O 2p": 0.928, "In 4d": 0.061, "La 4f": 0.008}, "conduction": {"O 2s": 0.253, "O 2p": 0.154, "In 5s": 0.332, "La 5s": 0.023, "La 6s": 0.225, "La 4f": 0.011}}, "gap_eV": {"r²SCAN": 3.573, "HSE06": 4.409, "dielectric-dependent hybrid": 4.899, "that hybrid with spin–orbit coupling": 4.899}, "structure_before_relaxing_A": {"symbols": ["O", "O", "O", "O", "O", "O", "O", "O", "O", "O", "O", "O", "In", "In", "In", "In", "La", "La", "La", "La"], "cell": [[5.708, 0.0, 0.0], [0.0, 5.708, 0.0], [0.0, 0.0, 8.370184]], "positions": [[1.2843, 1.5697, -0.20927], [4.1383, 1.2843, 0.20927], [1.5697, 4.4237, -0.20927], [4.4237, 4.1383, 0.20927], [0.28538, 0.0, 2.092546], [2.56862, 2.854, 2.092546], [1.2843, 1.5697, 4.394361], [4.1383, 1.2843, 3.975822], [1.5697, 4.4237, 4.394361], [4.4237, 4.1383, 3.975822], [-0.28538, 0.0, 6.277638], [3.13938, 2.854, 6.277638], [0.0, 0.0, 0.0], [2.854, 2.854, 0.0], [0.0, 0.0, 4.185092], [2.854, 2.854, 4.185092], [2.854, 0.0, 2.092546], [0.0, 2.854, 2.092546], [2.854, 0.0, 6.277638], [0.0, 2.854, 6.277638]]}, "structure_after_relaxing_A": {"symbols": ["O", "O", "O", "O", "O", "O", "O", "O", "O", "O", "O", "O", "In", "In", "In", "In", "La", "La", "La", "La"], "cell": [[5.708, 0.0, 0.0], [0.0, 5.708, 0.0], [0.0, 0.0, 8.468967]], "positions": [[1.136951, 1.713448, 7.951355], [3.990951, 1.140552, 0.517612], [1.717049, 4.567448, 7.951355], [4.571049, 3.994552, 0.517612], [0.617904, 0.212562, 2.117242], [2.236096, 3.066562, 2.117242], [1.136951, 1.713448, 4.752096], [3.990951, 1.140552, 3.716871], [1.717049, 4.567448, 4.752096], [4.571049, 3.994552, 3.716871], [5.090096, -0.212562, 6.351725], [3.471904, 2.641438, 6.351725], [0.0, -0.0, -0.0], [2.854, 2.854, -0.0], [0.0, -0.0, 4.234483], [2.854, 2.854, 4.234483], [2.934611, -0.26043, 2.117242], [-0.080611, 2.59357, 2.117242], [2.773389, 0.26043, 6.351725], [0.080611, 3.11443, 6.351725]]}}, {"material": "SrZrO₃", "is_an_ordered_model_of_an_alloy": false, "strains_along_the_cell_vectors_in_the_plane_percent": [-1.79, -1.79], "principal_strains_in_the_plane_percent": [-1.79, -1.79], "strain_along_the_growth_percent": 1.28, "mean_bonds_A": {"Zr–O": 2.088}, "mean_B_O_B_angles_degrees": {"in the plane": 153.5, "across the plane": 158.8}, "electronic_permittivity_r2scan": 4.25, "share_of_exact_exchange": 0.235, "orbitals_of_the_edges_r2scan": {"valence": {"O 2p": 0.977, "Zr 4p": 0.005, "Sr 5s": 0.009}, "conduction": {"O 2p": 0.026, "Zr 4d": 0.973}}, "gap_eV": {"r²SCAN": 4.257, "HSE06": 5.275, "dielectric-dependent hybrid": 5.896, "that hybrid with spin–orbit coupling": 5.876}, "structure_before_relaxing_A": {"symbols": ["O", "O", "O", "O", "O", "O", "O", "O", "O", "O", "O", "O", "Zr", "Zr", "Zr", "Zr", "Sr", "Sr", "Sr", "Sr"], "cell": [[5.708, 0.0, 0.0], [0.0, 5.708, 0.0], [0.0, 0.0, 8.309537]], "positions": [[1.2843, 1.5697, -0.207723], [4.1383, 1.2843, 0.207723], [1.5697, 4.4237, -0.207723], [4.4237, 4.1383, 0.207723], [0.285421, 0.0, 2.077384], [2.568579, 2.854, 2.077384], [1.2843, 1.5697, 4.362492], [4.1383, 1.2843, 3.947045], [1.5697, 4.4237, 4.362492], [4.4237, 4.1383, 3.947045], [-0.285421, 0.0, 6.232152], [3.139421, 2.854, 6.232152], [0.0, 0.0, 0.0], [2.854, 2.854, 0.0], [0.0, 0.0, 4.154768], [2.854, 2.854, 4.154768], [2.854, 0.0, 2.077384], [0.0, 2.854, 2.077384], [2.854, 0.0, 6.232152], [0.0, 2.854, 6.232152]]}, "structure_after_relaxing_A": {"symbols": ["O", "O", "O", "O", "O", "O", "O", "O", "O", "O", "O", "O", "Zr", "Zr", "Zr", "Zr", "Sr", "Sr", "Sr", "Sr"], "cell": [[5.708, 0.0, 0.0], [0.0, 5.708, 0.0], [0.0, 0.0, 8.3252]], "positions": [[1.163362, 1.690881, 8.031573], [4.017362, 1.163119, 0.293627], [1.690638, 4.544881, 8.031573], [4.544638, 4.017119, 0.293627], [0.378951, 0.093075, 2.0813], [2.475049, 2.947075, 2.0813], [1.163362, 1.690881, 4.456226], [4.017362, 1.163119, 3.868973], [1.690638, 4.544881, 4.456226], [4.544638, 4.017119, 3.868973], [5.329049, -0.093075, 6.2439], [3.232951, 2.760925, 6.2439], [0.0, 0.0, -0.0], [2.854, 2.854, -0.0], [0.0, 0.0, 4.1626], [2.854, 2.854, 4.1626], [2.879237, -0.167969, 2.0813], [-0.025237, 2.686031, 2.0813], [2.828763, 0.167969, 6.2439], [0.025237, 3.021969, 6.2439]]}}], "superlattice": {"thicknesses_A": {"LaInO₃": 23.3, "SrZrO₃": 27.1}, "atoms_held": [1, 3, 6, 8, 11, 14, 17, 20, 23, 26, 29, 31, 34, 36, 39, 42, 45, 48, 51, 53, 56, 59, 63, 66, 70, 73, 76, 79, 82, 85, 89, 92, 95, 98, 102, 105, 108, 111, 115, 118], "structure_before_relaxing_A": {"symbols": ["O", "O", "O", "O", "O", "O", "O", "O", "O", "O", "O", "O", "O", "O", "O", "O", "O", "O", "O", "O", "O", "O", "O", "O", "O", "O", "O", "O", "O", "O", "O", "O", "O", "In", "In", "In", "In", "In", "In", "In", "In", "In", "In", "In", "La", "La", "La", "La", "La", "La", "La", "La", "La", "La", "La", "O", "O", "O", "O", "O", "O", "O", "O", "O", "O", "O", "O", "O", "O", "O", "O", "O", "O", "O", "O", "O", "O", "O", "O", "O", "O", "O", "O", "O", "O", "O", "O", "O", "O", "O", "O", "O", "O", "O", "Zr", "Zr", "Zr", "Zr", "Zr", "Zr", "Zr", "Zr", "Zr", "Zr", "Zr", "Zr", "Zr", "Sr", "Sr", "Sr", "Sr", "Sr", "Sr", "Sr", "Sr", "Sr", "Sr", "Sr", "Sr", "Sr"], "cell": [[5.708, 0.0, 0.0], [0.0, 5.708, 0.0], [0.0, 0.0, 50.346559]], "positions": [[1.136951, 1.713448, 49.828947], [1.136951, 1.713448, 7.951355], [1.136951, 1.713448, 16.420322], [3.990951, 1.140552, 8.986579], [3.990951, 1.140552, 17.455546], [1.717049, 4.567448, 49.828947], [1.717049, 4.567448, 7.951355], [1.717049, 4.567448, 16.420322], [4.571049, 3.994552, 8.986579], [4.571049, 3.994552, 17.455546], [0.617904, 0.212562, 2.117242], [0.617904, 0.212562, 10.586209], [0.617904, 0.212562, 19.055176], [2.236096, 3.066562, 2.117242], [2.236096, 3.066562, 10.586209], [2.236096, 3.066562, 19.055176], [1.136951, 1.713448, 4.752096], [1.136951, 1.713448, 13.221063], [1.136951, 1.713448, 21.69003], [3.990951, 1.140552, 3.716871], [3.990951, 1.140552, 12.185838], [3.990951, 1.140552, 20.654805], [1.717049, 4.567448, 4.752096], [1.717049, 4.567448, 13.221063], [1.717049, 4.567448, 21.69003], [4.571049, 3.994552, 3.716871], [4.571049, 3.994552, 12.185838], [4.571049, 3.994552, 20.654805], [5.090096, 5.495438, 6.351725], [5.090096, 5.495438, 14.820692], [3.471904, 2.641438, 6.351725], [3.471904, 2.641438, 14.820692], [3.471904, 2.641438, 23.289659], [0.0, 0.0, 0.0], [0.0, 0.0, 8.468967], [0.0, 0.0, 16.937934], [2.854, 2.854, 8.468967], [2.854, 2.854, 16.937934], [0.0, 0.0, 4.234483], [0.0, 0.0, 12.70345], [0.0, 0.0, 21.172417], [2.854, 2.854, 4.234483], [2.854, 2.854, 12.70345], [2.854, 2.854, 21.172417], [2.934611, 5.44757, 2.117242], [2.934611, 5.44757, 10.586209], [2.934611, 5.44757, 19.055176], [5.627389, 2.59357, 2.117242], [5.627389, 2.59357, 10.586209], [5.627389, 2.59357, 19.055176], [2.773389, 0.26043, 6.351725], [2.773389, 0.26043, 14.820692], [0.080611, 3.11443, 6.351725], [0.080611, 3.11443, 14.820692], [0.080611, 3.11443, 23.289659], [1.163362, 1.690881, 25.077332], [1.163362, 1.690881, 33.402532], [1.163362, 1.690881, 41.727732], [4.017362, 1.163119, 25.664586], [4.017362, 1.163119, 33.989786], [4.017362, 1.163119, 42.314986], [4.017362, 1.163119, 0.293627], [1.690638, 4.544881, 25.077332], [1.690638, 4.544881, 33.402532], [1.690638, 4.544881, 41.727732], [4.544638, 4.017119, 25.664586], [4.544638, 4.017119, 33.989786], [4.544638, 4.017119, 42.314986], [4.544638, 4.017119, 0.293627], [0.378951, 0.093075, 27.452259], [0.378951, 0.093075, 35.777459], [0.378951, 0.093075, 44.102659], [2.475049, 2.947075, 27.452259], [2.475049, 2.947075, 35.777459], [2.475049, 2.947075, 44.102659], [1.163362, 1.690881, 29.827185], [1.163362, 1.690881, 38.152385], [1.163362, 1.690881, 46.477585], [4.017362, 1.163119, 29.239932], [4.017362, 1.163119, 37.565132], [4.017362, 1.163119, 45.890332], [1.690638, 4.544881, 29.827185], [1.690638, 4.544881, 38.152385], [1.690638, 4.544881, 46.477585], [4.544638, 4.017119, 29.239932], [4.544638, 4.017119, 37.565132], [4.544638, 4.017119, 45.890332], [5.329049, 5.614925, 23.289659], [5.329049, 5.614925, 31.614859], [5.329049, 5.614925, 39.940059], [5.329049, 5.614925, 48.265259], [3.232951, 2.760925, 31.614859], [3.232951, 2.760925, 39.940059], [3.232951, 2.760925, 48.265259], [0.0, 0.0, 25.370959], [0.0, 0.0, 33.696159], [0.0, 0.0, 42.021359], [2.854, 2.854, 25.370959], [2.854, 2.854, 33.696159], [2.854, 2.854, 42.021359], [2.854, 2.854, 0.0], [0.0, 0.0, 29.533559], [0.0, 0.0, 37.858759], [0.0, 0.0, 46.183959], [2.854, 2.854, 29.533559], [2.854, 2.854, 37.858759], [2.854, 2.854, 46.183959], [2.879237, 5.540031, 27.452259], [2.879237, 5.540031, 35.777459], [2.879237, 5.540031, 44.102659], [5.682763, 2.686031, 27.452259], [5.682763, 2.686031, 35.777459], [5.682763, 2.686031, 44.102659], [2.828763, 0.167969, 23.289659], [2.828763, 0.167969, 31.614859], [2.828763, 0.167969, 39.940059], [2.828763, 0.167969, 48.265259], [0.025237, 3.021969, 31.614859], [0.025237, 3.021969, 39.940059], [0.025237, 3.021969, 48.265259]]}, "structure_after_relaxing_A": {"symbols": ["O", "O", "O", "O", "O", "O", "O", "O", "O", "O", "O", "O", "O", "O", "O", "O", "O", "O", "O", "O", "O", "O", "O", "O", "O", "O", "O", "O", "O", "O", "O", "O", "O", "In", "In", "In", "In", "In", "In", "In", "In", "In", "In", "In", "La", "La", "La", "La", "La", "La", "La", "La", "La", "La", "La", "O", "O", "O", "O", "O", "O", "O", "O", "O", "O", "O", "O", "O", "O", "O", "O", "O", "O", "O", "O", "O", "O", "O", "O", "O", "O", "O", "O", "O", "O", "O", "O", "O", "O", "O", "O", "O", "O", "O", "Zr", "Zr", "Zr", "Zr", "Zr", "Zr", "Zr", "Zr", "Zr", "Zr", "Zr", "Zr", "Zr", "Sr", "Sr", "Sr", "Sr", "Sr", "Sr", "Sr", "Sr", "Sr", "Sr", "Sr", "Sr", "Sr"], "cell": [[5.708, 0.0, 0.0], [0.0, 5.708, 0.0], [0.0, 0.0, 50.346559]], "positions": [[1.128043, 1.781732, 50.076752], [1.136951, 1.713448, 7.951355], [1.136778, 1.709096, 16.410682], [3.990951, 1.140552, 8.986579], [3.984331, 1.133769, 17.464238], [1.789365, 4.597833, 50.065898], [1.717049, 4.567448, 7.951355], [1.714463, 4.565158, 16.41599], [4.571049, 3.994552, 8.986579], [4.570524, 3.992082, 17.472301], [0.589971, 0.19662, 2.144289], [0.617904, 0.212562, 10.586209], [0.606997, 0.210422, 19.048996], [2.290175, 3.033524, 2.089388], [2.236096, 3.066562, 10.586209], [2.238821, 3.057414, 19.042344], [1.135168, 1.725048, 4.741138], [1.136951, 1.713448, 13.221063], [1.083931, 1.735961, 21.629028], [3.988653, 1.150531, 3.716597], [3.990951, 1.140552, 12.185838], [3.975615, 1.125322, 20.682138], [1.720275, 4.574159, 4.740029], [1.717049, 4.567448, 13.221063], [1.648991, 4.501458, 21.650522], [4.564853, 4.001084, 3.702315], [4.571049, 3.994552, 12.185838], [4.559945, 3.974383, 20.718118], [5.088725, 5.494783, 6.351337], [5.090096, 5.495438, 14.820692], [3.473752, 2.641413, 6.353319], [3.471904, 2.641438, 14.820692], [3.398989, 2.740034, 23.336234], [0.011359, -0.003586, 0.000149], [0.0, 0.0, 8.468967], [-0.004807, -0.00035, 16.937586], [2.854, 2.854, 8.468967], [2.854121, 2.851315, 16.937455], [-0.009858, 0.003142, 4.239523], [0.0, 0.0, 12.70345], [0.002112, -0.006038, 21.166101], [2.862635, 2.861953, 4.238956], [2.854, 2.854, 12.70345], [2.829001, 2.83435, 21.167855], [2.913332, 5.474899, 2.11513], [2.934611, 5.44757, 10.586209], [2.922241, 5.441656, 19.064842], [5.645164, 2.59488, 2.106768], [5.627389, 2.59357, 10.586209], [5.626654, 2.594038, 19.076871], [2.770924, 0.261777, 6.351247], [2.773389, 0.26043, 14.820692], [0.082784, 3.113795, 6.35262], [0.080611, 3.11443, 14.820692], [0.063886, 3.110431, 23.202192], [1.144369, 1.726226, 24.977085], [1.163362, 1.690881, 33.402532], [1.164559, 1.689153, 41.722337], [4.019332, 1.185807, 25.738229], [4.017362, 1.163119, 33.989786], [4.017475, 1.164916, 42.315207], [4.003862, 1.210148, 0.507238], [1.650106, 4.521782, 25.011171], [1.690638, 4.544881, 33.402532], [1.688824, 4.542626, 41.723873], [4.53482, 4.039091, 25.712409], [4.544638, 4.017119, 33.989786], [4.541199, 4.018056, 42.316658], [4.515198, 4.010241, 0.497552], [0.41158, 0.116735, 27.447234], [0.378951, 0.093075, 35.777459], [0.384628, 0.097451, 44.102873], [2.451579, 2.957953, 27.447023], [2.475049, 2.947075, 35.777459], [2.465863, 2.946407, 44.104279], [1.164516, 1.698891, 29.833843], [1.163362, 1.690881, 38.152385], [1.174912, 1.687459, 46.497872], [4.028004, 1.181368, 29.233201], [4.017362, 1.163119, 37.565132], [4.022927, 1.177584, 45.869015], [1.68955, 4.551227, 29.829974], [1.690638, 4.544881, 38.152385], [1.68528, 4.536395, 46.486502], [4.532448, 4.038932, 29.2258], [4.544638, 4.017119, 37.565132], [4.533295, 4.024613, 45.87013], [5.233477, 5.546025, 23.343267], [5.32952, 5.61795, 31.611091], [5.329049, 5.614925, 39.940059], [5.281214, 5.591639, 48.235093], [3.234265, 2.765775, 31.61147], [3.232951, 2.760925, 39.940059], [3.265914, 2.746132, 48.285401], [-0.023017, 0.026543, 25.362203], [0.0, 0.0, 33.696159], [0.001463, -0.000548, 42.028794], [2.87426, 2.86771, 25.363618], [2.854, 2.854, 33.696159], [2.851906, 2.853234, 42.02063], [2.819499, 2.861244, -0.017563], [0.005667, 0.007715, 29.529053], [0.0, 0.0, 37.858759], [-0.009469, 0.004626, 46.203021], [2.85012, 2.858451, 29.529926], [2.854, 2.854, 37.858759], [2.856334, 2.856699, 46.174431], [2.886955, 5.534797, 27.474534], [2.879237, 5.540031, 35.777459], [2.879336, 5.539252, 44.101309], [5.675732, 2.69303, 27.465218], [5.682763, 2.686031, 35.777459], [5.677662, 2.682822, 44.102023], [2.787706, 0.214858, 23.220091], [2.830395, 0.170714, 31.618875], [2.828763, 0.167969, 39.940059], [2.814357, 0.178723, 48.24859], [0.024942, 3.026238, 31.619642], [0.025237, 3.021969, 39.940059], [0.03525, 3.05178, 48.258614]]}}, "run_times": ["r²SCAN relaxation of a strained layer in the DFT code, 4 runs (20 atoms): 33 to 76 s each on 16 vCPUs (AMD EPYC, Intel Xeon).", "r²SCAN bands and permittivity of a strained layer in the DFT code, 2 runs (20 atoms): 58 to 104 s each on 16 vCPUs (AMD EPYC, Intel Xeon).", "r²SCAN, HSE06, dielectric-dependent hybrid and spin–orbit levels of a strained layer in the DFT code, 2 runs (20 atoms): 104 to 236 s each on 16 vCPUs (AMD EPYC).", "r²SCAN relaxation of the superlattice (120 atoms): 271 s on 16 vCPUs (AMD EPYC)."]}